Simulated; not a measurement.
{"formula": "RuSbAs", "space_group": "P2_1/c", "property": "electric field gradients and quadrupole couplings", "method": {"name": "r²SCAN", "program": "dft", "known_error": "In our tests on 74 crystals, 83 quadrupole couplings of various elements lay typically 10% from the measured ones, and within 25% four times in five, though small ones can be far off."}, "notes": ["The gradients are for atoms at rest. Vzz is the tensor's principal value of largest size. A coupling is the size of eQVzz/h, for the isotope's tabulated quadrupole moment Q (Stone, IAEA, INDC(NDS)-0833, 2021).", "Spin–orbit coupling is left out, which can move the gradients at and beside Sb. In our tests it moved some heavy elements' by next to nothing, and Bi's in Bi₂Se₃ by over half."], "caution": "Some of these results are doubtful; see the notes after them.", "values": {"sites": {"Ru": {"Vzz_1e21_V_per_m2": 14.2, "asymmetry": 0.82, "isotope": "101Ru", "quadrupole_coupling_size_MHz": 158, "highest_NQR_line_MHz": 43.0}, "Sb": {"Vzz_1e21_V_per_m2": -28.1, "asymmetry": 0.64, "isotope": "121Sb", "quadrupole_coupling_size_MHz": 369, "highest_NQR_line_MHz": 104}, "As": {"Vzz_1e21_V_per_m2": -16.2, "asymmetry": 0.6, "Vzz_axis": "at 43° to its shortest bond (to Ru)", "isotope": "75As", "quadrupole_coupling_size_MHz": 122, "highest_NQR_line_MHz": 64.5}}}, "structure": {"cell": {"a": 6.205, "b": 6.464, "c": 6.505, "beta": 118.49}, "sites": [["Ru", "4e", 0.2368, 0.0066, 0.4916], ["Sb", "4e", 0.335, 0.6342, 0.6668], ["As", "4e", 0.1575, 0.1402, 0.8128]], "relaxed_in": "r²SCAN", "starting_structure": "a calculated one from the Alexandria database"}, "ground_state": {"method": "r²SCAN", "program": "dft", "energy_above_hull_meV_per_atom": 20, "magnetic_order": "none"}, "notes_on_the_results": {"notes": ["By Löwdin's projections, As's p orbital along the axis of Vzz holds 1.29 electrons, and the two across it 1.08 each on average. These counts move charge from anions to cations, so they compare only between sites with like neighbours, and to about 0.03 electron. In our tests such counts followed large changes of a gradient, but not always those of about 10%.", "Where the asymmetry is near 1, Vzz's sign and axis say little.", "The remaining notes are on the crystal's structure and ground state.", "In r²SCAN, a gap as narrow as this crystal's is often half the real one, or less."]}, "run_times": {"this_property": ["r²SCAN single point with electric field gradients (12 atoms, 180 k-points): 25 s on 4 vCPUs (AMD EPYC).", "r²SCAN single point (12 atoms, 180 k-points): 42 s on 4 vCPUs (AMD EPYC).", "Together these used 4.5 vCPU-minutes."]}}